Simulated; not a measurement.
{"series": "Loss of NH2 from Hf(NH2)ₙCp₄₋ₙ as a radical, in the gas", "what_changes": "the number of NH2 ligands, n", "about": "These values are gathered from the members' own records, and the series may have further members that aren't given here. A pair of members is compared in the methods that have both. The methods disagree on it if two put it in opposite orders, each by more than any stated margin, and it's otherwise too close to tell if one is within that margin. Signs are counted likewise. A percentage is null where the mean size is within the margin. Agreement between methods doesn't show that they're right.", "quantities": [{"quantity": "the reaction's enthalpy at 298 K, in kJ/mol", "methods_and_checks": ["Single points, in Gaussian bases, on PBE0-D3(BJ) structures, with shared vibrational and spin–orbit terms. CCSD(T) is in a triple-zeta basis, with MP2's correction to quadruple zeta. A member may never have been made. The check that follows covers only the members that are marked as within it. On 30 measured transition metals' bond enthalpies (nearly all to F, Cl or methyl, and none of them to Zr or Hf), ωB97M-V is off by a mean of 18 kJ/mol (4.8%), and passes the marks that were set beforehand."], "members": [{"member": "HfCp2(NH2)2", "ωB97M-V": 364.6, "PBE0-D3(BJ)": 346.8, "r²SCAN-D4": 343.0, "ωB97M(2)": 366.6, "CCSD(T)": 363.1}, {"member": "HfCp(NH2)3", "ωB97M-V": 428.7, "PBE0-D3(BJ)": 410.2, "r²SCAN-D4": 405.9, "ωB97M(2)": 429.6, "CCSD(T)": 425.8}, {"member": "Hf(NH2)4", "ωB97M-V": 444.5, "PBE0-D3(BJ)": 424.6, "r²SCAN-D4": 418.1, "ωB97M(2)": 443.8, "CCSD(T)": 439.9}], "agreement": {"margin": 4.0, "all methods": {"on_each_member's_sign": {"agree": 3, "disagree": 0}, "on_each_pair's_order": {"agree": 3, "disagree": 0}}, "PBE0-D3(BJ) against ωB97M-V": {"on_each_member's_sign": {"agree": 3, "disagree": 0}, "on_each_pair's_order": {"agree": 3, "disagree": 0}, "mean_difference": -18.7, "mean_absolute_difference_as_percent_of_the_mean_size": 4.5, "mean_absolute_difference_in_changes_between_members_as_percent_of_their_mean_size": 2.6}, "r²SCAN-D4 against ωB97M-V": {"on_each_member's_sign": {"agree": 3, "disagree": 0}, "on_each_pair's_order": {"agree": 3, "disagree": 0}, "mean_difference": -23.6, "mean_absolute_difference_as_percent_of_the_mean_size": 5.7, "mean_absolute_difference_in_changes_between_members_as_percent_of_their_mean_size": 6.0}, "ωB97M(2) against ωB97M-V": {"on_each_member's_sign": {"agree": 3, "disagree": 0}, "on_each_pair's_order": {"agree": 3, "disagree": 0}, "mean_difference": 0.733, "mean_absolute_difference_as_percent_of_the_mean_size": 0.3, "mean_absolute_difference_in_changes_between_members_as_percent_of_their_mean_size": 3.4}, "CCSD(T) against ωB97M-V": {"on_each_member's_sign": {"agree": 3, "disagree": 0}, "on_each_pair's_order": {"agree": 3, "disagree": 0}, "mean_difference": -3.0, "mean_absolute_difference_as_percent_of_the_mean_size": 0.7, "mean_absolute_difference_in_changes_between_members_as_percent_of_their_mean_size": 3.9}}}, {"quantity": "the length of the bond that breaks, in Å", "methods_and_checks": ["Relaxed in PBE0-D3(BJ), in the DFT code. On 33 measured gas-phase bond lengths, PBE0-D3(BJ) is off by a mean of 0.009 Å (0.5%), and passes the marks that were set beforehand."], "members": [{"member": "HfCp2(NH2)2", "PBE0-D3(BJ)": 2.066}, {"member": "HfCp(NH2)3", "PBE0-D3(BJ)": 2.04}, {"member": "Hf(NH2)4", "PBE0-D3(BJ)": 2.033}]}]}